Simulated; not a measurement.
{"formula": "LiIrB", "space_group": "Fddd", "property": "orbital make-up of the electronic states", "method": {"name": "r²SCAN, with Löwdin's projections of the states", "program": "our DFT code", "known_error": "In our tests on 61 crystals, our DFT code and VASP agreed within 0.05 eV on a centre and 1 point on a share nine times in ten, but another choice of orbitals often changes a share by 10 to 60% of itself, and typically moves a centre by 0.1 eV, or by 0.3 for an early metal's d and 0.7 for a metal's p."}, "notes": ["Our DFT code projects the states on free atoms' orbitals, made orthogonal by Löwdin's method, and our own script averages over energy, so counts and shares are approximate.", "A shell's centre is the mean energy of the middle 80% of its filled states, over all its element's atoms, and its marks are the means around their 10% and 90% points. Its count includes its share of the bonds, so a formally empty shell has one too.", "Energies are from the Fermi level, and states are counted down to −12 eV, or −17 for B 2p. A shell may have gaps between its marks, so its centre is a mean and needn't be a level. Weight in a distant band can pull a mark far out, and the centre too.", "Densities of states are of both spins, and are converged to about 5%, except beside narrow peaks and in dips. Those at the Fermi level are averaged over about 0.1 eV, so beside a steep edge they take in its tail.", "The rest of the states lies in shells that aren't named, such as most elements' outer s, or in no orbital, as between the atoms. Most metals' empty p shells aren't projected on, so their neighbours' counts and shares take in part of that weight.", "These states are calculated without spin–orbit coupling, which would split Ir 5d."], "values": {"filled_shells": {"Ir 5d": {"electrons_per_atom": 7.9, "centre_eV": -3.9, "lower_mark_eV": -7.1, "upper_mark_eV": -1.8}, "B 2p": {"electrons_per_atom": 2.7, "centre_eV": -4.48, "lower_mark_eV": -6.8, "upper_mark_eV": -1.6}}, "states_at_the_fermi_level_per_eV_per_atom": 0.088, "mean_states_per_eV_per_atom_in_ranges_from_the_fermi_level": {"−1.5 to 0 eV": 0.18, "−0.3 to 0 eV": 0.088, "0 to 0.3 eV": 0.093, "0 to 1.5 eV": 0.19}, "shares_at_the_fermi_level_percent": {"Ir 5d": 45, "B 2p": 33, "the rest": 23}, "states_at_the_fermi_level_per_eV_per_atom_of_its_element": {"Ir 5d": 0.12, "B 2p": 0.086}}, "structure": {"origin_choice": 2, "cell": {"a": 6.131, "b": 9.184, "c": 10.444}, "sites": [["Li", "16c", 0, 0, 0], ["Ir", "16g", 0.125, 0.125, 0.4919], ["B", "16f", 0.125, 0.4487, 0.125]], "relaxed_in": "r²SCAN", "starting_structure": "a measured one from the Crystallography Open Database"}, "ground_state": {"method": "r²SCAN", "program": "our DFT code", "energy_above_hull_meV_per_atom": 0, "magnetic_order": "none"}, "notes_on_the_results": {"notes": ["Within 1.5 eV of the Fermi level the density of states, per eV and atom and averaged over about 0.1 eV, is highest (0.44) at the lower end of that range. Within 1.5 eV of the Fermi level it is lowest (0.085) at −0.15 eV."]}, "run_times": {"this_property": ["Our DFT code, r²SCAN single point with density of states (12 atoms, 8×8×8 k-mesh, 14×14×14 k-mesh for the density of states): 21 s on 16 vCPUs (AMD EPYC)."]}}